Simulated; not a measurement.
{"formula": "InZr3Te6", "space_group": "P2_1/m", "property": "relaxed structure and formation energy", "method": {"name": "r²SCAN+rVV10", "program": "dft"}, "notes": ["A learned potential took the relaxation's first steps, and DFT finished it. No distortion of lower symmetry was looked for, except any that an order of spins or orbitals brings, so the crystal may be unstable against one.", "The values with spin–orbit coupling rest on a further run, with no atom moved. All the others leave it out.", "The hull is built from a list of measured and predicted phases of these elements, in the same method. Most of those were relaxed by a learned potential and then loosely by DFT, which in a few left the potential's cell as it was.", "In our tests the cohesive energies of 22 transition metals missed by 0.4 eV per atom on average, and a compound carries its elements' errors in proportion.", "The states at the Fermi level are averaged over about 0.1 eV.", "A label such as Zr1 counts that element's sites, in the structure's order.", "The formation energy is relative to fcc In, ω-Zr (lower in r²SCAN+rVV10 than its usual form) and trigonal Te.", "Our list of phases has no other structure of this formula, so none was compared."], "values": {"formation_energy_eV_per_atom": -0.882, "energy_above_hull_meV_per_atom": 71, "cohesive_energy_eV_per_atom": 4.44, "band_gap_eV": 0.0, "states_at_fermi_level_per_eV_per_atom": 0.27, "unenhanced_sommerfeld_coefficient_mJ_per_K2_per_mol_of_atoms": 0.64, "density_g_per_cm3": 6.32, "volume_Å3_per_atom": 30.35, "magnetic_order": "none", "formation_energy_with_spin_orbit_eV_per_atom": -0.875, "band_gap_with_spin_orbit_eV": 0.0, "states_at_fermi_level_with_spin_orbit_per_eV_per_atom": 0.28, "dimensions_of_bonding": 3, "is_polar": false, "nearest_neighbours_Å": {"Zr–Te": 2.85, "In–Te": 3.2}, "neighbours": {"In": "8 Te at 3.20 to 3.66 Å", "Zr1": "6 Te (2 at 2.85, 1 at 2.88 and 3 at 2.91 Å) [ZrTe₆ octahedron, angles 82 to 96°]", "Zr2 and Zr3": "6 Te at 2.87 to 2.98 Å [ZrTe₆ octahedron, angles 82 to 97°]", "Te1": "2 Zr at 2.90 Å (87° apart) and 3 In (1 at 3.20 and 2 at 3.38 Å)", "Te2": "3 Zr (2 at 2.87 and 1 at 2.91 Å) and 1 In at 3.66 Å", "Te3 and Te5": "3 Zr at 2.85 to 2.97 Å", "Te4": "4 Zr (1 at 2.92, 2 at 2.96 and 1 at 2.98 Å) and 2 In at 3.62 Å", "Te6": "3 Zr (1 at 2.88 and 2 at 2.91 Å) and 2 In at 3.48 Å"}, "shortest_distances_of_other_pairs_Å": {"Zr–Zr": 3.91, "In–In": 3.99}, "lowest_mixture_of_other_formulas": [{"formula": "ZrTe2", "space_group": "P-3m1", "share_of_atoms": 0.863, "formation_energy_eV_per_atom": -1.057, "structure_is_from": "the Materials Project"}, {"formula": "ZrIn6", "space_group": "P6_3/mmc", "share_of_atoms": 0.087, "formation_energy_eV_per_atom": -0.223, "structure_is_from": "our own calculations"}, {"formula": "InTe", "space_group": "R3m", "share_of_atoms": 0.05, "formation_energy_eV_per_atom": -0.439, "structure_is_by_analogy": true}], "energy_above_that_mixture_meV_per_atom": 71}, "structure": {"cell": {"a": 12.531, "b": 3.988, "c": 12.771, "beta": 108}, "sites": [["In", "2e", 0.1043, 0.25, 0.3836], ["Zr", "2e", 0.1475, 0.25, 0.0394], ["Zr", "2e", 0.5179, 0.25, 0.6364], ["Zr", "2e", 0.708, 0.25, 0.2749], ["Te", "2e", 0.1188, 0.25, 0.6381], ["Te", "2e", 0.3241, 0.25, 0.2503], ["Te", "2e", 0.4537, 0.25, 0.8355], ["Te", "2e", 0.6514, 0.25, 0.48], ["Te", "2e", 0.753, 0.25, 0.0594], ["Te", "2e", 0.9496, 0.25, 0.8505]], "relaxed_in": "r²SCAN+rVV10", "before_relaxation": {"source": "a calculated one from the Alexandria database", "space_group": "P2_1/m", "cell": {"a": 12.613, "b": 3.977, "c": 12.889, "beta": 107.59}, "sites": [["In", "2e", 0.1086, 0.25, 0.3845], ["Zr", "2e", 0.1461, 0.25, 0.0396], ["Zr", "2e", 0.5173, 0.25, 0.6364], ["Zr", "2e", 0.7065, 0.25, 0.2753], ["Te", "2e", 0.1205, 0.25, 0.6393], ["Te", "2e", 0.3233, 0.25, 0.2492], ["Te", "2e", 0.4551, 0.25, 0.8355], ["Te", "2e", 0.651, 0.25, 0.4806], ["Te", "2e", 0.7538, 0.25, 0.0607], ["Te", "2e", 0.9516, 0.25, 0.8497]]}}, "notes_on_the_results": {"notes": ["Through its 8 Te, In shares faces with 2 In and 1 Zr, edges with 2 In and 6 Zr, and corners with 8 Zr. Through its 6 Te, Zr1 shares a face with 1 In, edges with 4 Zr, and corners with 4 In and 4 Zr (Zr–Te–Zr 130 to 133°). Through its 6 Te, Zr2 shares edges with 3 In and 6 Zr, and corners with 2 In and 3 Zr (Zr–Te–Zr 133 to 161°). Through its 6 Te, Zr3 shares edges with 3 In and 4 Zr, and corners with 2 In and 3 Zr (Zr–Te–Zr 130 to 161°).", "No lower state came from starting with parallel or opposed spins.", "Its electrons could fill whole bands, but these overlap the next by at least 0.78 eV."], "on_the_method": {"known_error": "On compounds with a large volume per atom in our tests, it missed measured formation enthalpies by 0.06 eV per atom and volumes by 1.7% on average. Its competing phases and elements may have used any of our builds. Put on one zero, their energies agreed within 0.13 meV per atom in nine of ten, but about one magnetic run in fifty ended in another state."}}, "run_times": {"relaxation_and_ground_state": ["The learned potential PET-MAD, first guess at the structure, which DFT may not use (20 atoms): 9 s on 4 vCPUs (AMD EPYC).", "r²SCAN+rVV10 single point, 11 runs: from 9 s (20 atoms, 64 k-points, light settings) to 73 s (40 atoms, 32 k-points, spin-polarised, light settings) on 16 vCPUs (Intel Xeon), summing to 5.2 min.", "r²SCAN+rVV10 relaxation (20 atoms, 60 k-points, 6 steps): 36 s on 16 vCPUs (Intel Xeon).", "r²SCAN+rVV10 single point with band energies (20 atoms, 72 k-points, bands at 146 k-points): 47 s on 16 vCPUs (Intel Xeon).", "r²SCAN+rVV10 single point with density of states (20 atoms, 36 k-points, 288-point k-mesh for the density of states): 42 s on 16 vCPUs (Intel Xeon).", "r²SCAN+rVV10+SOC single point with density of states (20 atoms, 36 k-points, 288-point k-mesh for the density of states): 2.7 min on 16 vCPUs (Intel Xeon).", "Together these used 2.7 vCPU-hours."]}}